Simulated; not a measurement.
{"formula": "Sc3Ni6Ge2", "space_group": "Im-3m", "property": "orbital make-up of the electronic states", "method": {"name": "r²SCAN, with Löwdin's projections of the states", "program": "our DFT code", "known_error": "In our tests on 61 crystals, our DFT code and VASP agreed within 0.05 eV on a centre and 1 point on a share nine times in ten, but another choice of orbitals often changes a share by 10 to 60% of itself, and typically moves a centre by 0.1 eV, or by 0.3 for an early metal's d and 0.7 for a metal's p."}, "notes": ["Our DFT code projects the states on free atoms' orbitals, made orthogonal by Löwdin's method, and our own script averages over energy, so counts and shares are approximate.", "A shell's centre is the mean energy of the middle 80% of its filled states, over all its element's atoms, and its marks are the means around their 10% and 90% points. Its count includes its share of the bonds, so a formally empty shell has one too.", "Energies are from the Fermi level, and states are counted down to −12 eV, or −17 for Sc 3d, Ge 4s and Ge 4p. A shell may have gaps between its marks, so its centre is a mean and needn't be a level. Weight in a distant band can pull a mark far out, and the centre too.", "Densities of states are of both spins, and are converged to about 5%, except beside narrow peaks and in dips. Those at the Fermi level are averaged over about 0.1 eV, so beside a steep edge they take in its tail.", "The rest of the states lies in shells that aren't named, such as most elements' outer s, or in no orbital, as between the atoms. Most metals' empty p shells aren't projected on, so their neighbours' counts and shares take in part of that weight.", "The d shell of Sc is wide enough to take in part of the neighbours' states, so its weight in the filled states and at the Fermi level can be too high."], "structure": {"cell": {"a": 8.507}, "sites": [["Sc", "12e", 0.285, 0, 0], ["Ni", "24h", 0, 0.3394, 0.3394], ["Ge", "8c", 0.25, 0.25, 0.25]], "relaxed_in": "r²SCAN", "starting_structure": "a calculated one from the Alexandria database"}, "values": {"filled_shells": {"Sc 3d": {"electrons_per_atom": 1.9, "centre_eV": -2.15, "lower_mark_eV": -5.4, "upper_mark_eV": -0.4}, "Ni 3d": {"electrons_per_atom": 8.9, "centre_eV": -2.19, "lower_mark_eV": -3.8, "upper_mark_eV": -0.9}, "Ge 4s": {"electrons_per_atom": 1.4, "centre_eV": -9.79, "lower_mark_eV": -10.8, "upper_mark_eV": -4.5}, "Ge 4p": {"electrons_per_atom": 3.3, "centre_eV": -4.04, "lower_mark_eV": -6.1, "upper_mark_eV": -0.9}}, "states_at_the_fermi_level_per_eV_per_atom": 0.53, "mean_states_per_eV_per_atom_in_ranges_from_the_fermi_level": {"−1.5 to 0 eV": 1.24, "−0.3 to 0 eV": 0.64, "0 to 0.3 eV": 0.75, "0 to 1.5 eV": 0.58}, "shares_at_the_fermi_level_percent": {"Ni 3d": 46, "Sc 3d": 26, "Ge 4p": 17, "the rest": 11}, "states_at_the_fermi_level_per_eV_per_atom_of_its_element": {"Sc 3d": 0.49, "Ni 3d": 0.44, "Ge 4s": 0.014, "Ge 4p": 0.5}}, "ground_state": {"method": "r²SCAN", "program": "our DFT code", "energy_above_hull_meV_per_atom": 20, "magnetic_order": "none"}, "notes_on_the_results": {"notes": ["Within 1.5 eV of the Fermi level the density of states, per eV and atom and averaged over about 0.1 eV, is highest (2.80) at −1.35 eV. It stays above half of that from −2.43 to −1.02 eV, which reaches beyond those 1.5 eV. Within 1.5 eV of the Fermi level it is lowest (0.22) at +0.80 eV."]}, "run_times": {"this_property": ["Our DFT code, r²SCAN single point with density of states (22 atoms, 6×6×6 k-mesh, 11×11×11 k-mesh for the density of states): 52 s on 16 vCPUs (Intel Xeon)."]}}